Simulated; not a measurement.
{"formula": "CaLa3Ru", "space_group": "Pmmm", "property": "plasma frequency and Fermi velocity", "method": {"name": "r²SCAN", "program": "The DFT code and BoltzTraP2 26.3.1", "known_error": "In our tests on 28 metals, its plasma frequencies missed the measured ones by 13% in the median and were mostly too high, most of all in the magnets Fe and FeSn, at 1.7 and 2.6 times the measured."}, "notes": ["BoltzTraP2 interpolated the bands from 1287 irreducible k-points. The sums over the Fermi surface are at 300 K, without spin–orbit coupling. The plasma frequency is Drude's, unscreened. All electrons are taken to have one mean free path λ, which isn't calculated. Correlations that make electrons heavier are left out."], "structure": {"cell": {"a": 4.111, "b": 5.658, "c": 7.952}, "sites": [["Ca", "1a", 0, 0, 0], ["La", "1c", 0, 0, 0.5], ["La", "2t", 0.5, 0.5, 0.2581], ["Ru", "1g", 0, 0.5, 0.5]], "relaxed_in": "r²SCAN", "starting_structure": "a calculated one from the Alexandria database"}, "values": {"plasma_frequency_eV": 2.76, "rms_fermi_velocity_1e5_m_per_s": 3.08, "resistivity_times_mean_free_path_1e-16_ohm_m2": 22.1, "lowest_plasma_frequency_eV": 2.52, "highest_plasma_frequency_eV": 3.11, "resistivity_times_mean_free_path_along_best_axis_1e-16_ohm_m2": 18.2, "resistivity_times_mean_free_path_along_worst_axis_1e-16_ohm_m2": 26.8}, "ground_state": {"method": "r²SCAN", "program": "dft", "energy_above_hull_meV_per_atom": 53, "magnetic_order": "none"}, "notes_on_the_results": {"notes": ["The plasma frequency is 3.11 eV along a, 2.60 along c and 2.52 along b, with a root mean square of 2.76. On their own k-mesh, these sums have 1.13 states per eV and atom at the Fermi level.", "The resistivity times λ is 18.2 × 10⁻¹⁶ Ω m² along a, 22.9 along c and 26.8 along b, with a harmonic mean of 22.1."]}, "run_times": {"this_property": ["r²SCAN single point with band energies, 2 runs (5 atoms, 240 k-points): 22 s (bands at 84 k-points) and 35 s (bands at 200 k-points) on 4 vCPUs (Intel Xeon).", "r²SCAN single point with band energies, 5 runs (5 atoms, 240 k-points): from 6 s to 20 s (both of those: bands at 320 k-points) on 16 vCPUs, summing to 76 s.", "BoltzTraP2, band interpolation and Boltzmann transport, 4 runs (5 atoms, 6 bands): from 2 s (84 irreducible k-points) to 10 s (1,287 irreducible k-points) on 4 vCPUs (AMD EPYC), summing to 18 s.", "Together these used 25 vCPU-minutes."]}}